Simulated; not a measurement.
{"formula": "AgAlO2", "space_group": "P6_3/mmc", "property": "point defect", "of": {"defect": "Ag vacancy"}, "method": {"name": "r²SCAN supercell at one k-point, searched from several starting structures in PBEsol, corrected for its size, and set against HSE06's band edges", "program": "VASP 6.6.1, with our DFT code for the band edges and the permittivity, and pydefect 0.10.1 for the correction", "known_error": "This sort of defect wasn't checked systematically, but donors' levels deeper than 0.1 eV were 0.4 eV from measured ones on average, and anion vacancies' 0.6 eV; formation energies were 0.5 eV off for Schottky and Frenkel pairs, nearly all in halides, and a like calculation of neutral oxygen vacancies was 0.8 eV off."}, "notes": ["Charges from +1 to −1 were calculated, in a supercell of 96 atoms whose images lie 10.0 Å apart. There, at one mean-value k-point, away from Γ, VASP relaxed seven defect structures with PBEsol, and then, with r²SCAN, the best at each charge that the defect held. A relaxation stops, often at its first step in the second functional, once it is predicted to gain under 4 meV more in the first or 8 meV in the second, and that gain is counted. One that runs out of steps may have up to 50 meV left. The size correction (after Kumagai and Oba) uses a static permittivity of 8.1 to 11.0 by axis.", "The remaining notes are on the crystal's structure and ground state.", "r²SCAN puts Cu's and Ag's filled d levels too high, so such a compound's gap is typically 0.8 to 1.5 eV too narrow, and can close."], "caution": "Some of these results are doubtful; see the notes after them.", "structure": {"cell": {"a": 2.88, "c": 12.26}, "sites": [["Ag", "2c", "1/3", "2/3", 0.25], ["Al", "2a", 0, 0, 0], ["O", "4f", "1/3", "2/3", 0.0779]], "relaxed_in": "r²SCAN", "starting_structure": "a measured one from the Crystallography Open Database"}, "values": {"host_band_gap_eV": 2.84, "stable_charges": [0, -1], "transition_levels": [{"charges": "0/-1", "above_valence_band_eV": 0.14, "below_conduction_band_eV": 2.7, "kind": "probably a shallow acceptor"}], "formation_energy_with_fermi_level_at_valence_band_top_eV": {"0": 2.14, "-1": 2.28}, "formation_energy_with_fermi_level_in_mid_gap_eV": 0.86, "growth_for_these_energies": {"chemical_potentials_from_elements_at_0_K_eV": {"Ag": 0.0}, "in_equilibrium_with": ["elemental Ag", "solid Al₂O₃ from the Materials Project"]}, "unpaired_electrons": {"0": 1, "-1": 0}}, "ground_state": {"method": "r²SCAN", "program": "our DFT code", "energy_above_hull_meV_per_atom": 0, "magnetic_order": "none"}, "notes_on_the_results": {"notes": ["Aligned by the mean electrostatic potential, HSE06's valence-band top lies 0.72 eV below r²SCAN's, and its conduction-band bottom 0.23 eV above r²SCAN's, whose gap is 1.90 eV with the supercell's settings. Unless it is said below, a deep level stays put while those edges move, so its depth changes by that edge's shift.", "At a charge of 0 the hole has a wide orbital made of the band's own states, so that hole's energy is counted from the valence-band top, and moves with it from r²SCAN to HSE06.", "At a charge of −1, its 2 nearest O (at first 2.11 Å away) move by under 0.05 Å on average. At a charge of 0, with one unpaired electron, its 2 nearest O (at first 2.11 Å away) move by under 0.05 Å on average.", "By these energies the crystal can't form from O₂ at 1000 K and 1 bar (−1.10 eV for O), so the growth that needs the least of that gas is taken, whether or not it is the best.", "With the Fermi level at the valence-band top, the formation energy is 2.31 eV at a charge of +1. By these runs that charge is never stable, and in a larger cell the defect may not keep it.", "With the Fermi level less than 0.56 eV below the conduction-band bottom its energy is below zero, so it would form until it had pushed the Fermi level back.", "The level (0/−1) is probably shallow, since nearly all of its depth is the correction for the cell's size. HSE06 often makes so wide a gap too narrow, by a few tenths of an eV or, in the widest, by over 2 eV, so levels may lie further from one edge or both than is given, and one just inside the true gap may be missed. The edges' error also passes into the formation energies of charged states, and of those with a shallow or localised carrier."]}, "run_times": {"this_property": ["Our DFT code, r²SCAN single point (8 atoms, 128 k-points): 5 s on 4 vCPUs (AMD EPYC).", "Our DFT code, HSE06 single point with band energies (8 atoms, 128 k-points, bands at 2 k-points): 14 s on 16 vCPUs (AMD EPYC).", "Our DFT code, r²SCAN single point with band energies (8 atoms, 300 k-points, bands at 4 k-points): 5 s on 4 vCPUs (AMD EPYC).", "Our DFT code, r²SCAN DFPT Γ-point phonons, permittivity and Born charges with their ground state (8 atoms, 300 k-points, further k-points of its own for the field's response): 13 s on 16 vCPUs (AMD EPYC).", "pydefect, finite-size charge corrections, 10 runs: 2 to 4 s each on 4 vCPUs, summing to 28 s.", "Its runs, timed or not, include those on the perfect crystal, and any on an element, but not those behind its hull of competing phases."]}}